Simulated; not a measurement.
{"formula": "Ca5Au6Ga4", "space_group": "Cm", "property": "relaxed structure and formation energy", "method": {"name": "r²SCAN", "program": "our DFT code", "known_error": "On alloys and other crystals with few anions or none in our tests, it missed measured formation enthalpies by 0.05 eV per atom and volumes by 1.5% on average. Its competing phases and elements may have used any of our builds. Put on one zero, their energies agreed within 0.13 meV per atom in nine of ten, but about one magnetic run in fifty ended in another state."}, "notes": ["A learned potential took the relaxation's first steps, and DFT finished it. No distortion of lower symmetry was looked for, except any that an order of spins or orbitals brings, so the crystal may be unstable against one.", "The values with spin–orbit coupling rest on a further run, with no atom moved. All the others leave it out. In our tests on six compounds, our DFT code and VASP differed by 0.01 eV per atom on average in the coupling's effect on the formation energy.", "The hull is built from a list of measured and predicted phases of these elements, in the same method. Most of those were relaxed by a learned potential and then loosely by DFT, which in a few left the potential's cell as it was.", "In our tests the cohesive energies of 22 transition metals missed by 0.4 eV per atom on average, and a compound carries its elements' errors in proportion.", "The states at the Fermi level are averaged over about 0.1 eV.", "A label such as Ca1 counts that element's sites, in the structure's order.", "The formation energy is relative to fcc Ca, fcc Au and α-Ga.", "Our list of phases has no other structure of this formula, so none was compared."], "structure": {"cell": {"a": 10.674, "b": 4.534, "c": 26.962, "beta": 97.77}, "sites": [["Ca", "2a", 0, 0, 0], ["Ca", "2a", 0.0289, 0, 0.5165], ["Ca", "2a", 0.1792, 0, 0.3958], ["Ca", "2a", 0.2567, 0, 0.9176], ["Ca", "2a", 0.3968, 0, 0.7984], ["Ca", "2a", 0.4381, 0, 0.3151], ["Ca", "2a", 0.5901, 0, 0.1979], ["Ca", "2a", 0.6434, 0, 0.7183], ["Ca", "2a", 0.7792, 0, 0.5953], ["Ca", "2a", 0.8475, 0, 0.1162], ["Au", "2a", 0.0963, 0, 0.8022], ["Au", "2a", 0.1161, 0, 0.6355], ["Au", "2a", 0.1376, 0, 0.1177], ["Au", "2a", 0.3136, 0, 0.5106], ["Au", "2a", 0.3133, 0, 0.0324], ["Au", "2a", 0.4803, 0, 0.6008], ["Au", "2a", 0.4936, 0, 0.4308], ["Au", "2a", 0.5474, 0, 0.9191], ["Au", "2a", 0.7285, 0, 0.3161], ["Au", "2a", 0.7331, 0, 0.8374], ["Au", "2a", 0.9041, 0, 0.2316], ["Au", "2a", 0.9284, 0, 0.7125], ["Ga", "2a", 0.1402, 0, 0.2766], ["Ga", "2a", 0.2914, 0, 0.2031], ["Ga", "2a", 0.3457, 0, 0.6779], ["Ga", "2a", 0.549, 0, 0.0781], ["Ga", "2a", 0.7006, 0, 0.0043], ["Ga", "2a", 0.728, 0, 0.4751], ["Ga", "2a", 0.8814, 0, 0.4021], ["Ga", "2a", 0.9638, 0, 0.8804]], "relaxed_in": "r²SCAN", "before_relaxation": {"source": "a guess, made by putting other elements into another crystal's structure, and relaxing or resizing it with learned potentials", "space_group": "Cm", "cell": {"a": 10.673, "b": 4.551, "c": 26.919, "beta": 97.93}, "sites": [["Ca", "2a", 0, 0, 0], ["Ca", "2a", 0.0273, 0, 0.5179], ["Ca", "2a", 0.1782, 0, 0.3979], ["Ca", "2a", 0.2559, 0, 0.9176], ["Ca", "2a", 0.3998, 0, 0.7995], ["Ca", "2a", 0.4375, 0, 0.3163], ["Ca", "2a", 0.5893, 0, 0.1986], ["Ca", "2a", 0.643, 0, 0.7188], ["Ca", "2a", 0.782, 0, 0.5978], ["Ca", "2a", 0.847, 0, 0.1169], ["Au", "2a", 0.0969, 0, 0.8027], ["Au", "2a", 0.1172, 0, 0.6381], ["Au", "2a", 0.1367, 0, 0.1185], ["Au", "2a", 0.3108, 0, 0.5127], ["Au", "2a", 0.3139, 0, 0.0325], ["Au", "2a", 0.4813, 0, 0.6016], ["Au", "2a", 0.493, 0, 0.432], ["Au", "2a", 0.5465, 0, 0.9184], ["Au", "2a", 0.7273, 0, 0.3177], ["Au", "2a", 0.7334, 0, 0.8383], ["Au", "2a", 0.9038, 0, 0.2322], ["Au", "2a", 0.9275, 0, 0.7128], ["Ga", "2a", 0.1405, 0, 0.2772], ["Ga", "2a", 0.2895, 0, 0.2046], ["Ga", "2a", 0.3474, 0, 0.6792], ["Ga", "2a", 0.5502, 0, 0.0778], ["Ga", "2a", 0.6992, 0, 0.0051], ["Ga", "2a", 0.7279, 0, 0.4759], ["Ga", "2a", 0.8795, 0, 0.4042], ["Ga", "2a", 0.9639, 0, 0.8805]]}}, "values": {"formation_energy_eV_per_atom": -0.774, "energy_above_hull_meV_per_atom": 0, "cohesive_energy_eV_per_atom": 3.59, "band_gap_eV": 0.0, "states_at_fermi_level_per_eV_per_atom": 0.46, "unenhanced_sommerfeld_coefficient_mJ_per_K2_per_mol_of_atoms": 1.07, "density_g_per_cm3": 8.53, "volume_Å3_per_atom": 21.55, "magnetic_order": "none", "formation_energy_with_spin_orbit_eV_per_atom": -0.787, "band_gap_with_spin_orbit_eV": 0.0, "states_at_fermi_level_with_spin_orbit_per_eV_per_atom": 0.46, "dimensions_of_bonding": 3, "is_polar": true, "nearest_neighbours_Å": {"Au–Ga": 2.56, "Ca–Au": 3.06, "Ca–Ga": 3.09}, "neighbours": {"Ca1, Ca3 and Ca7": "6 Ga at 3.09 to 3.21 Å, 6 Au at 3.22 to 3.36 Å and 4 Ca at 3.72 to 3.91 Å", "Ca2": "8 Au (1 at 3.06, 5 at 3.22 and 2 at 3.30 Å), 4 Ga (1 at 3.25, 1 at 3.27 and 2 at 3.40 Å) and 4 Ca (1 at 3.63, 1 at 3.82 and 2 at 3.91 Å)", "Ca4": "7 Au at 3.07 to 3.34 Å, 5 Ga (1 at 3.15, 2 at 3.37 and 2 at 3.41 Å) and 4 Ca (1 at 3.72, 1 at 3.75 and 2 at 3.91 Å)", "Ca5": "9 Au at 3.10 to 3.60 Å, 3 Ga (2 at 3.18 and 1 at 3.22 Å) and 2 Ca at 3.62 and 3.72 Å", "Ca6 and Ca10": "6 Au at 3.09 to 3.19 Å, 6 Ga at 3.21 to 3.39 Å and 4 Ca at 3.72 to 3.89 Å", "Ca8 and Ca9": "9 Au at 3.07 to 3.61 Å, 3 Ga at 3.19 to 3.41 Å and 1 Ca at 3.62 to 3.63 Å", "Au1 and Au6": "1 Ga at 2.68 to 2.70 Å, 3 Au at 2.78 to 2.81 Å and 6 Ca at 3.10 to 3.40 Å", "Au2": "1 Ga at 2.56 Å, 3 Au (2 at 2.78 and 1 at 3.07 Å) and 6 Ca (5 at 3.14 to 3.22 and 1 at 3.61 Å)", "Au3, Au5, Au7, Au8, Au9 and Au11": "3 Ga at 2.60 to 2.65 Å, 6 Ca at 3.07 to 3.43 Å and 1 Au at 3.07 to 3.16 Å", "Au4 and Au12": "2 Ga at 2.56 to 2.58 Å, 2 Au at 2.81 to 3.07 Å and 6 Ca at 3.06 to 3.34 Å", "Au10": "1 Ga at 2.58 Å, 3 Au (2 at 2.79 and 1 at 3.16 Å) and 6 Ca at 3.12 to 3.60 Å", "Ga1, Ga2, Ga4, Ga5 and Ga7": "3 Au at 2.63 to 2.65 Å, 1 Ga at 2.72 to 2.73 Å and 6 Ca at 3.09 to 3.39 Å", "Ga3": "4 Au (3 at 2.56 and 1 at 2.68 Å) and 6 Ca (2 at 3.19, 2 at 3.22 and 2 at 3.41 Å)", "Ga6": "3 Au (2 at 2.58 and 1 at 2.62 Å), 1 Ga at 2.72 Å and 6 Ca at 3.11 to 3.40 Å", "Ga8": "4 Au (1 at 2.58, 2 at 2.60 and 1 at 2.70 Å) and 6 Ca at 3.15 to 3.41 Å"}, "lowest_mixture_of_other_formulas": [{"formula": "CaAuGa", "space_group": "Imm2", "share_of_atoms": 0.8, "formation_energy_eV_per_atom": -0.776, "structure_is_by_analogy": true}, {"formula": "CaAu2", "space_group": "Imma", "share_of_atoms": 0.2, "formation_energy_eV_per_atom": -0.763, "structure_is_from": "the Materials Project"}], "energy_above_that_mixture_meV_per_atom": 0}, "notes_on_the_results": {"notes": ["The CaAuGa in the mixture lies 7 meV per atom below a measured form, which is in space group Pnma (COD 1510615).", "The relaxed crystal is itself among the listed phases, one built by analogy with a form of Ca₅Au₆Si₄.", "No lower state came from starting with parallel spins."]}, "run_times": {"relaxation_and_ground_state": ["The learned potential PET-MAD, first guess at the structure, which DFT may not use (30 atoms): 12 s on 4 vCPUs (AMD EPYC).", "Our DFT code, r²SCAN single point, 5 runs (30 atoms): from 45 s (60 k-points, light settings) to 2.2 min (150 k-points) on 16 vCPUs (Intel Xeon), summing to 6.0 min.", "Our DFT code, r²SCAN relaxation (30 atoms, 80 k-points, 5 steps): 1.8 min on 16 vCPUs (Intel Xeon).", "Our DFT code, r²SCAN single point with band energies (30 atoms, 80 k-points, bands at 114 k-points): 4.9 min on 16 vCPUs (Intel Xeon).", "Our DFT code, r²SCAN single point with density of states (30 atoms, 49 k-points, 392-point k-mesh for the density of states): 2.2 min on 16 vCPUs (Intel Xeon).", "Our DFT code, r²SCAN+SOC single point with density of states (30 atoms, 49 k-points, 392-point k-mesh for the density of states): 10 min on 16 vCPUs (Intel Xeon).", "Together these used 6.7 vCPU-hours."]}}